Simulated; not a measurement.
{"formula": "Bi3TaO7", "space_group": "C222_1", "property": "quasiparticle band gap", "method": {"name": "G₀W₀ from r²SCAN, without phonons or spin–orbit coupling, but for the values that name the coupling", "program": "dft", "known_error": "In our tests on 47 oxides of early transition metals, G₀W₀ from r²SCAN was nearly always too wide: by 0.3 eV on average against ten band gaps, and by 1.2 against 37 edges of absorption. With Ti, V or Cr that is probably partly because our basis is incomplete."}, "notes": ["For the gap with spin–orbit coupling, each band edge is moved as the coupling moves it in r²SCAN.", "The DFT code gives the quasiparticle levels, and our own scripts extrapolate them in plane waves and k-points and interpolate them onto a denser mesh of k-points.", "Coordinates of k are in the reciprocal axes of the conventional cell."], "caution": "The crystal's structure or ground state is in some doubt; see the notes after the results.", "values": {"band_gap_eV": 3.57, "gap_type": "indirect", "valence_top_at": "zone-boundary point k = (0.5, 0.5, 0)", "conduction_bottom_at": "zone-boundary point k = (0, 1, 0)", "least_direct_gap_eV": 3.67, "least_direct_gap_at": "zone-boundary point k = (0, 1, 0)", "numerical_error_eV": 0.08, "quasiparticle_weight_at_valence_top": 0.76, "quasiparticle_weight_at_conduction_bottom": 0.81, "gap_between_the_same_states_in_r²SCAN_eV": 2.76, "gap_between_the_same_states_with_bare_exchange_eV": 10.0, "band_gap_with_spin_orbit_eV": 3.23, "gap_type_with_spin_orbit": "indirect, but nearly direct", "least_direct_gap_with_spin_orbit_eV": 3.27}, "structure": {"cell": {"a": 7.876, "b": 10.931, "c": 7.608}, "sites": [["Bi", "4a", 0.0475, 0, 0], ["Bi", "8c", 0.2388, 0.2553, 0.7573], ["Ta", "4a", 0.5052, 0, 0], ["O", "4b", 0, 0.1354, 0.25], ["O", "4b", 0, 0.5527, 0.25], ["O", "4b", 0, 0.863, 0.25], ["O", "8c", 0.161, 0.3701, 0.0518], ["O", "8c", 0.2027, 0.3855, 0.4612]], "relaxed_in": "r²SCAN", "starting_structure": "a calculated one from the Alexandria database"}, "ground_state": {"method": "r²SCAN", "program": "dft", "energy_above_hull_meV_per_atom": 20, "band_gap_eV": 2.76, "band_gap_with_spin_orbit_eV": 2.35, "magnetic_order": "none"}, "notes_on_the_results": {"notes": ["On 27 k-points, with the screening and the empty bands cut off at 100 eV, G₀W₀'s gap is an unconverged 3.17 eV. Extrapolating the mesh, from 8 and 27 points, changes that by +0.01 eV. Extrapolating the basis, by runs with harder PAW files and cutoffs of up to 260 eV on a coarser mesh, and by a remainder that is fitted to higher cutoffs in small cells, changes it by +0.40 eV. An edge lies between the mesh's points, where the correction is interpolated. The numerical error is about ±0.08 eV, mostly from the basis.", "The remaining notes are on the crystal's structure and ground state.", "The crystal lies 20 meV per atom above another structure of this formula, one built by analogy with a form of Gd₃TaO₇, in space group P-1."]}, "run_times": {"this_property": ["G₀W₀@r²SCAN quasiparticle energies with their ground state, 4 runs (22 atoms): from 19 s (2 k-points, 844 bands, 100 eV screening cutoff) to 97 s (2 k-points, 1,714 bands, 165 eV screening cutoff) on 4 vCPUs (AMD EPYC), summing to 3.9 min.", "G₀W₀@r²SCAN quasiparticle energies with their ground state, 2 runs (22 atoms): 51 s (3×3×3 k-mesh, 844 bands, 100 eV screening cutoff) and 91 s (2 k-points, 3,256 bands, 260 eV screening cutoff) on 16 vCPUs (AMD EPYC).", "r²SCAN single point with band energies, 2 runs (22 atoms, 36 k-points): 14 s (bands at 1 k-point) and 19 s (bands at 9 k-points) on 4 vCPUs (AMD EPYC).", "r²SCAN+SOC single point with band energies (22 atoms, 36 k-points, with a search for the band edges over many further k-points): 27 s on 16 vCPUs (AMD EPYC).", "Together these used 63 vCPU-minutes."]}}